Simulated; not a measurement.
{"series": "Ions by the loss of F from CHFX2, in the gas", "what_changes": "the ligand X", "about": "These values are gathered from the members' own records, and the series may have further members that aren't given here. A pair of members is compared in the methods that have both. The methods disagree on it if two put it in opposite orders, each by more than any stated margin, and it's otherwise too close to tell if one is within that margin. Signs are counted likewise. A percentage is null where the mean size is within the margin. Agreement between methods doesn't show that they're right.", "quantities": [{"quantity": "the threshold at 0 K of dissociative attachment, with the electron on what is lost, in eV", "methods_and_checks": ["A threshold is the least energy that an electron has to bring for the parts at rest, with no barrier or resonance calculated, and a negative one means that the step gives out energy. Single points in PySCF, in a triple-zeta basis with diffuse functions (quadruple zeta for CCSD(T)), on ωB97X-D3(BJ) structures, with a shared spin–orbit shift and, unless the value is vertical, zero-point energy. A member may never have been made. Each ion has the lowest form that any start reached. Other isomers weren't searched for, and may lie lower. Thresholds of attachment aren't checked against measurements."], "members": [{"member": "e⁻ + CHFCl2 → CHCl2 + F⁻ (X = Cl)", "ωB97M-V": 1.31, "PBE0-D3(BJ)": 1.26, "r²SCAN-D4": 1.19, "B2GP-PLYP-D3(BJ)": 1.17, "CCSD(T)": 1.28}, {"member": "e⁻ + CHFBr2 → CHBr2 + F⁻ (X = Br)", "ωB97M-V": 1.3, "PBE0-D3(BJ)": 1.25, "r²SCAN-D4": 1.19, "B2GP-PLYP-D3(BJ)": 1.15, "CCSD(T)": 1.22}, {"member": "e⁻ + CHFI2 → CHI2 + F⁻ (X = I)", "ωB97M-V": 1.14, "PBE0-D3(BJ)": 1.1, "r²SCAN-D4": 1.03, "B2GP-PLYP-D3(BJ)": 1.0, "CCSD(T)": 1.04}], "agreement": {"margin": 0.05, "all methods": {"on_each_member's_sign": {"agree": 3, "disagree": 0}, "on_each_pair's_order": {"agree": 2, "disagree": 0, "too_close_to_tell": 1}}, "PBE0-D3(BJ) against ωB97M-V": {"on_each_member's_sign": {"agree": 3, "disagree": 0}, "on_each_pair's_order": {"agree": 2, "disagree": 0, "too_close_to_tell": 1}, "mean_difference": -0.0467, "mean_absolute_difference_as_percent_of_the_mean_size": 3.7, "mean_absolute_difference_in_changes_between_members_as_percent_of_their_mean_size": 5.9}, "r²SCAN-D4 against ωB97M-V": {"on_each_member's_sign": {"agree": 3, "disagree": 0}, "on_each_pair's_order": {"agree": 2, "disagree": 0, "too_close_to_tell": 1}, "mean_difference": -0.113, "mean_absolute_difference_as_percent_of_the_mean_size": 9.1, "mean_absolute_difference_in_changes_between_members_as_percent_of_their_mean_size": 5.9}, "B2GP-PLYP-D3(BJ) against ωB97M-V": {"on_each_member's_sign": {"agree": 3, "disagree": 0}, "on_each_pair's_order": {"agree": 2, "disagree": 0, "too_close_to_tell": 1}, "mean_difference": -0.143, "mean_absolute_difference_as_percent_of_the_mean_size": 11.5, "mean_absolute_difference_in_changes_between_members_as_percent_of_their_mean_size": 5.9}, "CCSD(T) against ωB97M-V": {"on_each_member's_sign": {"agree": 3, "disagree": 0}, "on_each_pair's_order": {"agree": 2, "disagree": 0, "too_close_to_tell": 1}, "mean_difference": -0.07, "mean_absolute_difference_as_percent_of_the_mean_size": 5.6, "mean_absolute_difference_in_changes_between_members_as_percent_of_their_mean_size": 41.2}}}, {"quantity": "the threshold at 0 K of dissociative ionisation, in eV", "methods_and_checks": ["A threshold is the least energy that an electron has to bring for the parts at rest, with no barrier or resonance calculated, and a negative one means that the step gives out energy. Single points in PySCF, in a triple-zeta basis with diffuse functions (quadruple zeta for CCSD(T)), on ωB97X-D3(BJ) structures, with a shared spin–orbit shift and, unless the value is vertical, zero-point energy. A member may never have been made. Each ion has the lowest form that any start reached. Other isomers weren't searched for, and may lie lower. The check that follows covers only the members that are marked as within it. On 16 measured thresholds of dissociative ionisation (of halomethanes, three hydrides and three carbonyls), ωB97M-V is off by a mean of 0.25 eV (2.1%), which passes the limit of 3% that was set beforehand, as do its trends."], "members": [{"member": "e⁻ + CHFBr2 → CHBr2⁺ + F + 2 e⁻ (X = Br)", "note": "It's within the check.", "ωB97M-V": 12.68, "PBE0-D3(BJ)": 12.59, "r²SCAN-D4": 12.59, "B2GP-PLYP-D3(BJ)": 12.53, "CCSD(T)": 12.64}, {"member": "e⁻ + CHFI2 → CHI2⁺ + F + 2 e⁻ (X = I)", "note": "It's within the check.", "ωB97M-V": 12.29, "PBE0-D3(BJ)": 12.14, "r²SCAN-D4": 12.12, "B2GP-PLYP-D3(BJ)": 12.03, "CCSD(T)": 12.12}], "agreement": {"margin": 0.05, "all methods": {"on_each_member's_sign": {"agree": 2, "disagree": 0}, "on_each_pair's_order": {"agree": 1, "disagree": 0}}, "PBE0-D3(BJ) against ωB97M-V": {"on_each_member's_sign": {"agree": 2, "disagree": 0}, "on_each_pair's_order": {"agree": 1, "disagree": 0}, "mean_difference": -0.12, "mean_absolute_difference_as_percent_of_the_mean_size": 1.0, "mean_absolute_difference_in_changes_between_members_as_percent_of_their_mean_size": 15.4}, "r²SCAN-D4 against ωB97M-V": {"on_each_member's_sign": {"agree": 2, "disagree": 0}, "on_each_pair's_order": {"agree": 1, "disagree": 0}, "mean_difference": -0.13, "mean_absolute_difference_as_percent_of_the_mean_size": 1.0, "mean_absolute_difference_in_changes_between_members_as_percent_of_their_mean_size": 20.5}, "B2GP-PLYP-D3(BJ) against ωB97M-V": {"on_each_member's_sign": {"agree": 2, "disagree": 0}, "on_each_pair's_order": {"agree": 1, "disagree": 0}, "mean_difference": -0.205, "mean_absolute_difference_as_percent_of_the_mean_size": 1.6, "mean_absolute_difference_in_changes_between_members_as_percent_of_their_mean_size": 28.2}, "CCSD(T) against ωB97M-V": {"on_each_member's_sign": {"agree": 2, "disagree": 0}, "on_each_pair's_order": {"agree": 1, "disagree": 0}, "mean_difference": -0.105, "mean_absolute_difference_as_percent_of_the_mean_size": 0.8, "mean_absolute_difference_in_changes_between_members_as_percent_of_their_mean_size": 33.3}}}, {"quantity": "the threshold at 0 K of dissociative attachment, with the electron on what remains, in eV", "methods_and_checks": ["A threshold is the least energy that an electron has to bring for the parts at rest, with no barrier or resonance calculated, and a negative one means that the step gives out energy. Single points in PySCF, in a triple-zeta basis with diffuse functions (quadruple zeta for CCSD(T)), on ωB97X-D3(BJ) structures, with a shared spin–orbit shift and, unless the value is vertical, zero-point energy. A member may never have been made. Each ion has the lowest form that any start reached. Other isomers weren't searched for, and may lie lower. Thresholds of attachment aren't checked against measurements."], "members": [{"member": "e⁻ + CHFBr2 → CHBr2⁻ + F (X = Br)", "ωB97M-V": 2.94, "PBE0-D3(BJ)": 2.94, "r²SCAN-D4": 2.92, "B2GP-PLYP-D3(BJ)": 2.89, "CCSD(T)": 2.83}, {"member": "e⁻ + CHFI2 → CHI2⁻ + F (X = I)", "ωB97M-V": 2.58, "PBE0-D3(BJ)": 2.54, "r²SCAN-D4": 2.52, "B2GP-PLYP-D3(BJ)": 2.52, "CCSD(T)": 2.45}], "agreement": {"margin": 0.05, "all methods": {"on_each_member's_sign": {"agree": 2, "disagree": 0}, "on_each_pair's_order": {"agree": 1, "disagree": 0}}, "PBE0-D3(BJ) against ωB97M-V": {"on_each_member's_sign": {"agree": 2, "disagree": 0}, "on_each_pair's_order": {"agree": 1, "disagree": 0}, "mean_difference": -0.02, "mean_absolute_difference_as_percent_of_the_mean_size": 0.7, "mean_absolute_difference_in_changes_between_members_as_percent_of_their_mean_size": 11.1}, "r²SCAN-D4 against ωB97M-V": {"on_each_member's_sign": {"agree": 2, "disagree": 0}, "on_each_pair's_order": {"agree": 1, "disagree": 0}, "mean_difference": -0.04, "mean_absolute_difference_as_percent_of_the_mean_size": 1.4, "mean_absolute_difference_in_changes_between_members_as_percent_of_their_mean_size": 11.1}, "B2GP-PLYP-D3(BJ) against ωB97M-V": {"on_each_member's_sign": {"agree": 2, "disagree": 0}, "on_each_pair's_order": {"agree": 1, "disagree": 0}, "mean_difference": -0.055, "mean_absolute_difference_as_percent_of_the_mean_size": 2.0, "mean_absolute_difference_in_changes_between_members_as_percent_of_their_mean_size": 2.8}, "CCSD(T) against ωB97M-V": {"on_each_member's_sign": {"agree": 2, "disagree": 0}, "on_each_pair's_order": {"agree": 1, "disagree": 0}, "mean_difference": -0.12, "mean_absolute_difference_as_percent_of_the_mean_size": 4.3, "mean_absolute_difference_in_changes_between_members_as_percent_of_their_mean_size": 5.6}}}]}